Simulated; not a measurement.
{"formula": "NdCuGe2", "space_group": "Cmcm", "property": "Seebeck coefficient against doping and temperature", "of": {"carriers": "electrons"}, "method": {"name": "Boltzmann equation at a constant relaxation time, on HSE06's bands without spin–orbit coupling, as our own script fitted them to its levels and r²SCAN's", "program": "Our DFT code and BoltzTraP2 26.3.1", "known_error": "In our tests on five undoped semimetals at 300 K, it had the wrong sign in two, and missed the measured coefficients by 8 to 79 μV/K, while it gave another, Fe₂VAl, a false gap of about 1 eV. In later tests with our DFT code on ScAs and WSi₂, whose bands overlap by over 1 eV, it had the right signs, and missed their small coefficients by up to 7 μV/K. Our only test on a doped crystal whose bands overlap by over 0.1 eV in r²SCAN was Cu₃SbSe₄, which is really a semiconductor, and there it missed measured coefficients by up to 370 μV/K. Those tests were with spin–orbit coupling."}, "notes": ["Each mass is that of one parabolic band with as many electrons and the same conductivity or Seebeck coefficient. Those are of the electrons alone, and count the undoped crystal's own among them.", "The values without an axis are for grains of all orientations side by side.", "While one sign of carrier conducts, the coefficient depends on how the relaxation time changes with energy, and not on its length. The second set of values has scattering in proportion to the density of states, which in doped crystals missed measurements by more, nearly always falling short, and sometimes had the wrong sign. Among undoped semimetals it had the measured sign in CoSi, NbP, NbAs, TaAs and ScAs, but on r²SCAN's bands not in Fe₂VAl.", "Doping only moves the Fermi level in the static crystal's bands, which is crude at 10²¹ per cm³. Phonon drag and polarons are left out, and whether the crystal can be so doped or so heated isn't calculated.", "The remaining notes are on the crystal's structure and ground state.", "Nd is calculated as trivalent, with its 4f electrons held in the core, so their moment and levels are left out. Its PAW file is pslibrary's, regenerated with an added f projector that was set by agreement with VASP."], "caution": "Some of these results are doubtful; see the notes after them.", "structure": {"cell": {"a": 4.266, "b": 17.233, "c": 4.193}, "sites": [["Nd", "4c", 0, 0.1042, 0.25], ["Cu", "4c", 0, 0.324, 0.25], ["Ge", "4c", 0, 0.4609, 0.25], ["Ge", "4c", 0, 0.7509, 0.25]], "relaxed_in": "r²SCAN", "starting_structure": "a calculated one from the Materials Project"}, "values": {"seebeck_coefficient_microvolt_per_K": null}, "ground_state": {"method": "r²SCAN", "program": "our DFT code", "energy_above_hull_meV_per_atom": 7, "magnetic_order_without_4f_moments": "none"}, "notes_on_the_results": {"notes": ["The interpolation misses further points by about 29 meV and puts a band edge 56 meV beyond every calculated level, which is more than our check allows. So the figures are only a guide, and aren't counted as this crystal's values.", "The bands are r²SCAN's, corrected by a fit to HSE06's own levels at 95 k-points. Near the edges the fit misses a point that is left out of it by about 19 meV, on average.", "The bands have an overlap of 0.78 eV, against an overlap of 0.65 eV in r²SCAN. A narrow gap or an overlap can change much with the method, and these results with it. The 4f electrons of Nd are held in the core. That leaves out their moments, which would scatter the carriers, and their levels, which may lie in the gap and trap them.", "Within 0.3 eV of their bottom, the conduction bands have minima at a point near k = (0.35, 0, 0) (2 valleys), at a point near k = (0, 0.44, 0.31) (4 valleys, 0.05 eV higher), at a point near k = (0.17, 0, 0.17) (4 valleys, 0.06 eV higher) and at a point near k = (0.01, 0.99, 0.46) (2 valleys, 0.22 eV higher). Here k is in the reciprocal axes of the conventional cell. Valleys with a barrier of under 15 meV between them count as one.", "These bands leave out spin–orbit coupling, which our DFT code can't give with the PAW files that we made to hold 4f in the core. It would change the coefficient wherever it splits or moves a band's edge. In VASP's r²SCAN, the bands have an overlap of 0.68 eV with it, and an overlap of 0.87 eV without.", "BoltzTraP2 interpolated the bands from 782 k-points that symmetry leaves distinct, and misses further points in and around the overlap by about 29 meV.", "If the real crystal has a gap, even HSE06 may leave it too narrow or closed, since the structure was relaxed without one, which can move the bonds that set it.", "The undoped crystal's own electrons and holes change the coefficient by 10 μV/K or more up to 10²¹ per cm³ at 300 K, up to 10²¹ at 600 K and up to 10²¹ at 900 K, and the second set's often at heavier doping and lower temperature too. Those values hang on the overlap, and on giving electrons and holes the same relaxation time.", "The undoped values hang on the overlap, and the coefficient above all on the assumption that electrons and holes have the same relaxation time.", "The highest power factor is sought among the dopings of 10¹⁷ to 10²¹ per cm³ that give the coefficient the carriers' own sign, and leave the Fermi level within 0.5 eV of the overlap. At 300, 600 and 900 K it is still rising at one of those limits. At 300, 600 and 900 K its coefficient is under 100 μV/K in size, so the carriers' own conduction of heat would leave a poor thermoelectric."]}, "run_times": {"this_property": ["Our DFT code, r²SCAN single point with band energies, 7 runs (8 atoms, 320 k-points): from 13 s (bands at 120 k-points) to 38 s (bands at 44 k-points) on 4 vCPUs, summing to 2.9 min.", "Our DFT code, r²SCAN single point with band energies, 4 runs (8 atoms, 320 k-points): from 11 s (bands at 130 k-points) to 28 s (bands at 135 k-points) on 16 vCPUs (Intel Xeon), summing to 72 s.", "Gaussian-process model of a hybrid's correction to the bands, 5 runs: 2 to 3 s each on 4 vCPUs (AMD EPYC), summing to 11 s.", "Our DFT code, HSE06 single point with band energies, 4 runs (8 atoms, 60 k-points, light settings): from 3.1 min (bands at 18 k-points) to 7.1 min (bands at 23 k-points) on 16 vCPUs (Intel Xeon), summing to 18 min.", "BoltzTraP2, band interpolation and Boltzmann transport (8 atoms, 10 bands, 782 irreducible k-points): 46 s on 4 vCPUs (AMD EPYC).", "BoltzTraP2, band interpolation and search for valleys (8 atoms, 10 bands, 782 irreducible k-points): 38 s on 4 vCPUs (AMD EPYC).", "Together these used 5.5 vCPU-hours."]}}